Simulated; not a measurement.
{"formula": "La2TaIr3Si4", "space_group": "P-4m2", "property": "electric field gradients and quadrupole couplings", "method": {"name": "r²SCAN", "program": "dft", "known_error": "These runs use's own PAW data, which differ from the ground state's."}, "notes": ["The gradients are for atoms at rest. Vzz is the tensor's principal value of largest size. A coupling is the size of eQVzz/h, for the isotope's tabulated quadrupole moment Q (Stone, IAEA, INDC(NDS)-0833, 2021). A site's number counts its element's sites in the structure's order.", "Spin–orbit coupling is left out, which can move the gradients at and beside Ta and Ir. In our tests it moved some heavy elements' by next to nothing, and Bi's in Bi₂Se₃ by over half."], "caution": "Some of these results are doubtful; see the notes after them.", "values": {"sites": {"La": {"Vzz_1e21_V_per_m2": 3.44, "asymmetry": 0.34, "isotope": "139La", "quadrupole_coupling_size_MHz": 17.1, "highest_NQR_line_MHz": 3.63}, "Ta": {"Vzz_1e21_V_per_m2": 10.7, "asymmetry": 0.0, "isotope": "181Ta", "quadrupole_coupling_size_MHz": 820, "highest_NQR_line_MHz": 176}, "Ir1": {"Vzz_1e21_V_per_m2": 20.0, "asymmetry": 0.0, "Vzz_axis": "along c", "isotope": "191Ir", "quadrupole_coupling_size_MHz": 394, "highest_NQR_line_MHz": 197}, "Ir2": {"Vzz_1e21_V_per_m2": -9.4, "asymmetry": 0.2, "Vzz_axis": "along c (towards a neighbouring Si)", "isotope": "191Ir", "quadrupole_coupling_size_MHz": 186, "highest_NQR_line_MHz": 93.4}, "Si1": {"Vzz_1e21_V_per_m2": -2.36, "asymmetry": 0.0}, "Si2": {"Vzz_1e21_V_per_m2": -2.28, "asymmetry": 0.0}, "Si3": {"Vzz_1e21_V_per_m2": 2.78, "asymmetry": 0.73}}}, "structure": {"cell": {"a": 4.179, "c": 10.476}, "sites": [["La", "2g", 0, 0.5, 0.2607], ["Ta", "1a", 0, 0, 0], ["Ir", "1b", 0.5, 0.5, 0], ["Ir", "2g", 0, 0.5, 0.6186], ["Si", "1c", 0.5, 0.5, 0.5], ["Si", "1d", 0, 0, 0.5], ["Si", "2g", 0, 0.5, 0.8552]], "relaxed_in": "r²SCAN", "starting_structure": "a calculated one from the Alexandria database"}, "ground_state": {"method": "r²SCAN", "program": "dft", "energy_above_hull_meV_per_atom": 106, "magnetic_order": "none"}, "notes_on_the_results": {"notes": ["By Löwdin's projections in the DFT code, Ir1's d orbitals hold 7.97 electrons, and dxy + dx²−y² − (dxz + dyz)/2 − dz² is −0.03, with z along the axis of Vzz; Ir2's d orbitals hold 8.13 electrons, and dxy + dx²−y² − (dxz + dyz)/2 − dz² is −0.04, with z along the axis of Vzz. These counts move charge from anions to cations, so they compare only between sites with like neighbours, and to about 0.03 electron. A positive imbalance makes Vzz more positive, but uneven p orbitals, which aren't counted, often outweigh it.", "The gradient at Ir1 and Ir2 is less sure than the known error says.", "At La, Ta, Si1, Si2 and Si3, a coarser mesh of k-points may change the gradient by up to a quarter, or by 0.04 × 10²¹ V/m² where it is small."]}, "run_times": {"this_property": ["r²SCAN single point with electric field gradients (10 atoms, 2,250 k-points): 3.9 min on 4 vCPUs (Intel Xeon).", "r²SCAN single point with electric field gradients on a coarser k-mesh as a check (10 atoms, 968 k-points): 51 s on 4 vCPUs (Intel Xeon).", "r²SCAN single point (10 atoms, 486 k-points): 34 s on 4 vCPUs (AMD EPYC).", "Together these used 21 vCPU-minutes."]}}